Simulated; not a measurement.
{"formula": "Si", "crystal": "Si", "space_group": "Fd-3m", "property": "how much a point defect lowers the lattice thermal conductivity", "of": {"defect": "Sr on Si's site", "site": "8a (0.125, 0.125, 0.125)", "charge": 1, "unpaired_electrons": 1, "guest's_distance_from_that_site_in_r²SCAN_Å": 0.98, "masses_amu": {"Sr": 87.6, "Si": 28.1}, "1e20_per_cm3_as_percent_of_the_atoms": 0.2}, "series": ["Defects on Si's site in Si, at a charge of +1, as scatterers of heat", "Sr on Si's site in Si, at each charge, as a scatterer of heat", "Sr on Si's site in different crystals, at a charge of +1, as a scatterer of heat"], "method": {"programs": "VASP 6.6.1 for the forces, phono3py 4.13 for three-phonon scattering and the Boltzmann equation, FourPhonon 1.3 for four-phonon scattering, and our own scripts for the sum over the three lowest branches, isotope scattering (by Tamura's formula), relaxations, force constants and T-matrix", "steps": ["The defect's spin and starting structure were taken from a separate search of ours in VASP, among several structures. By that search's energies in r²SCAN, set against HSE06's band edges, this is its stable charge for Fermi levels from 0.05 to 0.58 eV above the valence-band top, in a gap of 1.14 eV.", "It was relaxed in r²SCAN in supercells of 64 and 216 sites, and from r²SCAN's structure in HSE06 and in PBEsol in 64, each at that method's own lattice constants, in a uniform background charge, with its spin held. Its distances and stretching constants are given for the large supercell in r²SCAN, and for the small one in the other two. ", "In each of those, force constants were calculated for the guest and its first neighbours, and for any far-moved or spin-bearing atoms and their neighbours, by moves of ±0.02 Å, with symmetry used for equivalent atoms. In r²SCAN's small supercell that was done for the nearest 19 atoms, out to about the second neighbours, and every method takes the outer ones' part from there. HSE06 and PBEsol take the change from the small supercell to the large one from r²SCAN. Further out, to about 11 Å, the change in the force constants comes from the defect's strain and the pure crystal's third-order constants.", "Each phonon's rate of scattering is the T-matrix's, which holds to all orders for one defect in an endless crystal (after Mingo and others, 2010). It's averaged over the defect's orientations, multiplied by the concentration, and added to the phonon's other rates. A rate that is given for a frequency is a weighted mean over the phonons within about 12% of it, each scaled to it as the fourth power (or within about 20% and as the square, for the pure crystal's). So near a sharp resonance it can be far from the rate at that very frequency. Mass and bonds interfere, so their separate parts don't add up to the whole. A resonance here is a frequency at which one scattering channel's phase shift rises through an odd multiple of π/2, where that channel scatters as strongly as it can. It may be sharp or very broad, and is counted only if the shift goes on by at least 0.1π before it falls back. The shifts are found with the crystal's spectrum smoothed over about 0.2% of its highest frequency, so a resonance that needs a sharper feature of that spectrum, such as a flat band's edge, isn't counted. In 200 tests on coarser grids of frequencies and wavevectors, 96% gave the same result within 3%. In the others the lowest resonance moved by up to 60%, or was found on only one grid.", "The pure crystal was relaxed in each method, at 0 K and with no thermal expansion. HSE06's was relaxed in r²SCAN with the hybrid's change in the forces and stress added, as found in a supercell of 64 atoms.", "Its harmonic force constants come from moving each atom by ±0.02 Å, in r²SCAN in a supercell of 216 atoms. HSE06's and PBEsol's are those, plus the method's own difference from r²SCAN in 64 atoms. Each supercell has one k-point, away from Γ, and a cutoff of 420 eV.", "Its third- and fourth-order constants were fitted to the forces in small, randomly shaken supercells, in r²SCAN and in PBEsol. HSE06 has no fit of its own. It takes r²SCAN's, with the third order multiplied by 1.02, the ratio of the two methods' cubic forces in one shaken supercell.", "The conductivity is the lattice's alone, with three-phonon, four-phonon and natural isotope scattering, and is a mean over directions unless one is named. Relaxation times were summed over a mesh of 29,791 wavevectors, except in the three lowest branches, which our own script summed over 6,000 distinct ones that crowd towards Γ. There the three- and four-phonon rates are interpolated, with the three-phonon ones near Γ calculated on meshes two and four times as fine. For longer waves than were calculated, both are taken to fall as the square of the frequency. What the full solution of the Boltzmann equation adds to the relaxation times' result was taken from a mesh of 9,261 wavevectors, and the tunnelling between branches was added."], "known_error": "This method missed our pass mark against measurements at 300 K. For 11 impurities that give few free carriers, r²SCAN's added thermal resistivity is typically off by a factor of 1.6, either way, where the mark was 1.5. The worst three are off by 2.5 to 3, and the conductivity itself typically by 22%. Of 21 pairs of their samples that differ clearly, 15 are in the right order. A twelfth impurity gave no result. It's much worse for dopants that give free carriers. For five in Si, 3C-SiC and GaN, the measured added resistivity is typically four times r²SCAN's, and can be far more, probably because the carriers' own scattering is left out. So these values aren't those of a crystal with that many free carriers. The change in the force constants is cut off beyond the nearest atoms, in every method alike. Against r²SCAN's own forces for a frozen sound wave, on ten dopants, that put the bonds' part of the scattering off by about 10% in the middle of the acoustic band, and by a typical factor of 1.5 (2.7 at worst) at the lowest frequencies tested, either way. Against published calculations of 12 defects, r²SCAN's added resistivity is within 40% for nine. For three shallow dopants it's about two to four times smaller than theirs, which we haven't explained."}, "results": {"r²SCAN": {"mean_conductivity_at_300_K_without_free_carriers_W_per_m_K": {"pure": 159, "1e17 per cm³": 157, "1e18 per cm³": 146, "1e19 per cm³": 106, "1e20 per cm³": 42.1, "1e21 per cm³": 12.2}, "defects_per_cm3_that_lower_it_by": {"a tenth": 1.3e+18, "half": 2.5e+19}, "with_1e20_defects_per_cm3": {"fall_at_300_K_percent": 74, "added_thermal_resistivity_at_300_K_m_K_per_kW": 17, "conductivity_at_300_K_with_part_of_the_scattering_W_per_m_K": {"the change of mass alone": 87.3, "the change of the bonds alone": 51.1}, "other_conductivities_W_per_m_K": {"at 200 K": {"pure": 285, "with_defects": 54.9}, "at 400 K": {"pure": 110, "with_defects": 35.6}, "at 600 K": {"pure": 67.1, "with_defects": 27.7}, "with boundaries that limit free paths to 20 nm, at 300 K": {"pure": 17.9, "with_defects": 11.4}, "with boundaries that limit free paths to 100 nm, at 300 K": {"pure": 46.2, "with_defects": 19.0}, "with boundaries that limit free paths to 1000 nm, at 300 K": {"pure": 95.0, "with_defects": 25.3}}, "below_which_half_of_the_heat_is_carried_by_relaxation_times_at_300_K": {"frequency_THz": {"pure": 3.1}, "free_path_nm": {"pure": 370}}, "mean_scattering_rates_of_phonons_at_300_K_per_ns": {"1 THz": {"by_the_defects": 4.0, "by_their_mass_alone": 0.13, "by_their_bonds_alone": 0.77, "in_the_pure_crystal": 0.95}, "1.5 THz": {"by_the_defects": 17, "by_their_mass_alone": 0.83, "by_their_bonds_alone": 87, "in_the_pure_crystal": 2.5}, "2 THz": {"by_the_defects": 110, "by_their_mass_alone": 3.8, "by_their_bonds_alone": 24, "in_the_pure_crystal": 5.5}, "3 THz": {"by_the_defects": 86, "by_their_mass_alone": 99, "by_their_bonds_alone": 150, "in_the_pure_crystal": 14}, "4 THz": {"by_the_defects": 200, "by_their_mass_alone": 93, "by_their_bonds_alone": 200, "in_the_pure_crystal": 41}, "6 THz": {"by_the_defects": 190, "by_their_mass_alone": 48, "by_their_bonds_alone": 190, "in_the_pure_crystal": 53}}}, "lowest_resonance": {"frequency_THz": 1.2}, "the_guest's_neighbours": [{"to": "2 Si", "distance_Å": 2.9, "stretching_constant_eV_per_Å2": 4.2}, {"to": "2 Si", "distance_Å": 3.07, "stretching_constant_eV_per_Å2": 2.9}], "Si's_neighbours_in_the_pure_crystal": [{"to": "4 Si", "distance_Å": 2.36, "stretching_constant_eV_per_Å2": 7.8}], "principal_stiffnesses_against_moving_that_atom_alone_eV_per_Å2": {"Sr": [2.4, 5.0, 8.5], "Si in the pure crystal": [13.8, 13.8, 13.8]}}, "HSE06": {"mean_conductivity_at_300_K_without_free_carriers_W_per_m_K": {"pure": 167, "1e17 per cm³": 165, "1e18 per cm³": 152, "1e19 per cm³": 107, "1e20 per cm³": 43.4, "1e21 per cm³": 13.0}, "defects_per_cm3_that_lower_it_by": {"a tenth": 1.1e+18, "half": 2.2e+19}, "with_1e20_defects_per_cm3": {"fall_at_300_K_percent": 74, "added_thermal_resistivity_at_300_K_m_K_per_kW": 17, "conductivity_at_300_K_with_part_of_the_scattering_W_per_m_K": {"the change of mass alone": 91.5, "the change of the bonds alone": 54.9}, "other_conductivities_W_per_m_K": {"at 200 K": {"pure": 302, "with_defects": 57.6}, "at 400 K": {"pure": 116, "with_defects": 36.5}, "at 600 K": {"pure": 70.9, "with_defects": 28.3}, "with boundaries that limit free paths to 20 nm, at 300 K": {"pure": 18.1, "with_defects": 11.5}, "with boundaries that limit free paths to 100 nm, at 300 K": {"pure": 46.6, "with_defects": 19.0}, "with boundaries that limit free paths to 1000 nm, at 300 K": {"pure": 97.0, "with_defects": 24.9}}, "below_which_half_of_the_heat_is_carried_by_relaxation_times_at_300_K": {"frequency_THz": {"pure": 3.0}, "free_path_nm": {"pure": 440}}, "mean_scattering_rates_of_phonons_at_300_K_per_ns": {"1 THz": {"by_the_defects": 4.1, "by_their_mass_alone": 0.13, "by_their_bonds_alone": 0.59, "in_the_pure_crystal": 0.88}, "1.5 THz": {"by_the_defects": 280, "by_their_mass_alone": 0.82, "by_their_bonds_alone": 24, "in_the_pure_crystal": 2.3}, "2 THz": {"by_the_defects": 90, "by_their_mass_alone": 3.7, "by_their_bonds_alone": 180, "in_the_pure_crystal": 5.0}, "3 THz": {"by_the_defects": 84, "by_their_mass_alone": 100, "by_their_bonds_alone": 150, "in_the_pure_crystal": 13}, "4 THz": {"by_the_defects": 200, "by_their_mass_alone": 92, "by_their_bonds_alone": 190, "in_the_pure_crystal": 39}, "6 THz": {"by_the_defects": 190, "by_their_mass_alone": 48, "by_their_bonds_alone": 200, "in_the_pure_crystal": 56}}}, "lowest_resonance": {"frequency_THz": 1.1}, "the_guest's_neighbours": [{"to": "1 Si", "distance_Å": 2.93, "stretching_constant_eV_per_Å2": 3.8}, {"to": "1 Si", "distance_Å": 2.96, "stretching_constant_eV_per_Å2": 3.8}, {"to": "2 Si", "distance_Å": 3.05, "stretching_constant_eV_per_Å2": 3.0}], "Si's_neighbours_in_the_pure_crystal": [{"to": "4 Si", "distance_Å": 2.35, "stretching_constant_eV_per_Å2": 8.1}], "principal_stiffnesses_against_moving_that_atom_alone_eV_per_Å2": {"Sr": [2.4, 5.0, 8.2], "Si in the pure crystal": [14.3, 14.3, 14.3]}}, "PBEsol": {"no_result": "Relaxed in PBEsol with one k-point, it left r²SCAN's structure, so it was relaxed again with 4 symmetric ones. Relaxed in PBEsol, in the small supercell with 4 symmetric k-points, its highest filled level lies only 0.05 eV below the lowest empty one of that spin. Its vibrations would then mix those levels, which force constants don't describe."}}, "agreement": "At 300 K, 1e20 of these defects per cm³ lower the mean conductivity by 74% in r²SCAN and 74% in HSE06. So the methods agree closely on the added resistivity, whose largest value is 1.02 times the smallest. Beside that of the Si that it replaces, the guest's mean stiffness is 62% lower in r²SCAN and 64% lower in HSE06. In r²SCAN and HSE06 the change of the bonds alone scatters more than that of mass. The lowest resonance is at 1.2 THz in r²SCAN and 1.1 THz in HSE06.", "structure": {"host": {"cell_in_Å": {"r²SCAN": {"a": 5.44}, "HSE06": {"a": 5.432}, "PBEsol": {"a": 5.436}}, "sites_in_r²SCAN": [["Si", "8a", 0.125, 0.125, 0.125]], "origin_choice": 2, "starting_structure": "a measured one from the Crystallography Open Database"}, "the_guest's_place_in_r²SCAN_as_fractions_of_the_cell": [0.125, 0.125, 0.306], "nearby_atoms_in_r²SCAN_in_Å_from_the_guest_with_x_along_a_and_y_in_the_plane_of_a_and_b": [["Sr", 0.0, 0.0, 0.0], ["Si", 1.95, -1.95, 0.89], ["Si", -1.95, 1.95, 0.89], ["Si", 1.34, 1.34, -2.41], ["Si", -1.34, -1.34, -2.41], ["Si", 0.01, 2.81, 1.81], ["Si", -2.81, -0.01, 1.81], ["Si", -0.01, -2.81, 1.81], ["Si", 2.81, 0.01, 1.81], ["Si", 1.35, 1.35, 3.11], ["Si", -1.35, -1.35, 3.11], ["Si", -2.68, -2.69, -1.02], ["Si", 2.69, 2.68, -1.02], ["Si", -2.8, 2.8, -1.07], ["Si", 2.81, -2.81, -1.07]]}, "notes": {"on all the methods": ["These values are for this defect alone, spread at random, with no clusters or precipitates. The higher concentrations may be far more than the crystal can dissolve.", "A charged defect comes with free carriers or with other defects that balance its charge, and their own scattering is left out, as is any heat that carriers conduct. For a shallow dopant, the free carriers can scatter more than the dopant does.", "Scattering by the defect's spin, or by its hopping between equivalent distortions, is left out.", "In r²SCAN the guest has moved 1.0 Å off the site of the Si that it replaces, so it isn't a plain substitution.", "Spin–orbit coupling is left out.", "In r²SCAN, the added resistivity at 1e20 per cm³ changes by 3.2% without the finest mesh of wavevectors, by relaxation times, and by 2% if the second neighbours' own force constants come from the strain alone.", "The pure crystal's own force constants and scattering rates were calculated once beforehand, in 83 core-hours, which the runs below leave out.", "VASP prints its BRMIX warning once in a charged cell's first, rough run, since that starts from neutral atoms' density. That one is harmless."], "on r²SCAN": ["The guest is held so loosely that it would move by 0.21 Å (root mean square) along its softest direction at 300 K, against 0.07 Å in the pure crystal. Harmonic force constants describe that poorly, so these values are rough."], "on HSE06": ["The guest is held so loosely that it would move by 0.21 Å (root mean square) along its softest direction at 300 K, against 0.07 Å in the pure crystal. Harmonic force constants describe that poorly, so these values are rough."]}, "run_times": ["r²SCAN relaxation in VASP, 4 runs (64 to 216 atoms): 150 to 2,020 s each on 32 vCPUs (AMD EPYC, Intel Xeon).", "r²SCAN relaxation in VASP, 2 runs (64 atoms): 120 to 461 s each on 16 vCPUs (AMD EPYC).", "r²SCAN force constants in VASP, 2 runs (64 atoms): 1,811 to 2,157 s each on 16 vCPUs (AMD EPYC).", "the change in the force constants, and the supercell's stability, 4 runs: 2 s each on 4 vCPUs (AMD EPYC, Intel Xeon).", "r²SCAN force constants in VASP, 8 runs (216 atoms): 1,645 to 3,890 s each on 32 vCPUs (AMD EPYC, Intel Xeon).", "the T-matrix, and the Boltzmann equation in phono3py, 2 runs: 354 to 520 s each on 16 vCPUs (AMD EPYC, Intel Xeon).", "the scattering's phase shifts, for any resonances, 2 runs: 96 to 116 s each on 16 vCPUs (AMD EPYC).", "HSE06 relaxation in VASP (64 atoms): 874 s on 16 vCPUs (AMD EPYC).", "HSE06 single point, with the orbitals' phases, in VASP (64 atoms): 245 s on 16 vCPUs (AMD EPYC).", "HSE06 force constants in VASP, 8 runs (64 atoms): 961 to 1,702 s each on 16 vCPUs (AMD EPYC, Intel Xeon).", "PBEsol relaxation in VASP (64 atoms): 409 s on 16 vCPUs (AMD EPYC).", "PBEsol force constants in VASP (64 atoms): 1,573 s on 16 vCPUs (Intel Xeon).", "PBEsol relaxation in VASP, 2 runs (64 atoms): 360 to 466 s each on 32 vCPUs (AMD EPYC, Intel Xeon)."]}